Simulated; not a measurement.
{"title": "Dissociative adsorption, on bare monoclinic HfO₂(-111): BCl₃ dissociates at its bond to Cl", "sort": "dissociative adsorption", "process": "Steps of this sort occur in chemical vapour and atomic layer deposition. These molecules and this surface are one of many combinations that were calculated for comparison, and need not be a working process.", "equation": "BCl₃ → BCl₂* + Cl*", "notation": "A star marks what is bound to the surface.", "surface": "bare monoclinic HfO₂(-111)", "molecules": ["BCl₃, boron trichloride"], "series": [{"series": "on several surfaces: BCl₃ dissociates at its bond to Cl", "what_changes": "the surface", "here": "bare monoclinic HfO₂(-111)"}, {"series": "on bare monoclinic HfO₂(-111): MCl₃ dissociates at its bond to Cl", "what_changes": "the central atom M", "here": "B"}], "method": {"slab": "The slab was cut from the bulk crystal, with 3 trilayers, of which the lowest is held. Its back is bare and relaxed. The cell has r²SCAN+rVV10's own lattice constants. For this record DFT relaxed all but the 36 held atoms of the slab's 108 (Hf₃₆O₇₂), in a periodic cell of 11.87 by 12.09 Å at 114° (1.31 nm²) that is 25 Å high. Any DFT that went into making the slab beforehand, as for its lattice constants, was done in our DFT code, another plane-wave PAW code.", "dft": "Plane-wave PAW DFT in VASP 6.6.1, with a cutoff of 500 eV, the Γ point alone, Gaussian smearing of 0.01 eV and a dipole correction. Each gas is one molecule in a box, at the same cutoff. The PAW datasets are VASP's B_GW, Cl_h, Hf_sv_GW and O_GW_new, whose projectors are applied in real space on slabs. Structures were converged on r²SCAN+rVV10's own forces, to 0.03 eV/Å unless a doubt says otherwise, by our optimiser, in which a learned potential only chooses the next point. Each energy is then a single point from a fresh start, with its total moment held at a whole number. Where a closed shell on a slab had orbitals that polarise easily, or a narrow gap, a start with opposed moments was tried too, and a triplet if that won, if the gap was narrow or, in r²SCAN+rVV10, if one atom had filled and empty levels close together. A molecule with a small gap was tried at other total moments. Other methods began from r²SCAN+rVV10's moments, and on a slab kept an open shell's total. The lowest state is given, and that search can miss a lower one. The values in HSE06-D3(BJ), rev-vdW-DF2 and RPBE are such single points on r²SCAN+rVV10's structures, and not those methods' own minima or saddles. RPBE has no dispersion term, so can put a state that dispersion binds, as it does a large adsorbed molecule, far too high. Short launches in RPBE start each run, seed its spins, and print the charges of r²SCAN+rVV10's orbitals, which they then hold still. Their energies and forces, of which VASP can warn, aren't used.", "search": "Paths were searched with the potential PET-MAD (PET-MAD-S 1.6, learned from r²SCAN without spin), with D3(BJ) added. From 16 choices of reacting atoms it relaxed 198 poses with the bonds half made, tried to climb from 14 of them to saddles, and drove the bonds from 20 other starts, and found 18 paths, repeats included. The choices were of these sorts: with the molecule's B brought to an O atom bonded to two Hf, and its Cl to a Hf atom bonded to six O, across the bond between those; with the molecule's B brought to an O atom bonded to two Hf, and its Cl to a Hf atom bonded to six O; with the molecule's B brought to an O atom bonded to three Hf, and its Cl to a Hf atom bonded to six O, across the bond between those; with the molecule's B brought to an O atom bonded to three Hf, and its Cl to a Hf atom bonded to six O; with the molecule's B brought to an O atom bonded to four Hf, and its Cl to a Hf atom bonded to six O; with the molecule's B brought to an O atom bonded to four Hf, and its Cl to a Hf atom bonded to six O, across the bond between those. A second learned potential made 132 further searches for saddles and relaxed 200 poses of the adsorbed gas. 3 of the lowest paths were then tried in DFT. The record gives one that runs downhill from the gas if there is one, and otherwise the lowest, preferring those without side reactions. Each saddle has a negative curvature in DFT, and was followed down on both sides. A lower path, or another reaction altogether, may exist. Any barrier between the gas and the path's start wasn't searched for in DFT.", "zero_point_terms": "They are harmonic, from the vibrations of 14 atoms at and around the reacting bonds, with all the others held. Each is for r²SCAN+rVV10's own states, and needn't suit a method whose value is between others. DFT's are from central differences of 0.03 Å, which soften the turning of an X–H, so that a free H₂'s or HF's reads up to about 200i cm⁻¹. "}, "known_errors": ["This sort of step missed our check against measurements. Against 2 measured activation energies of water's and methanol's sticking on Si(001), with zero-point terms added, r²SCAN+rVV10 was off by 0.45 eV on average (123% of their mean size), and too low in each. On the same structures the error was 0.27 eV (74%) in HSE06-D3(BJ), 0.33 eV (92%) in rev-vdW-DF2, 0.15 eV (40%) in RPBE. An apparent activation energy of sticking is only a rough measure of the saddle's energy from the gas. No precursor was checked. These checks, and any counts of repeated searches, are from calculations in our DFT code, another code. On our DFT code's structures for 81 cases, VASP's barriers and energies differed from that code's by a mean 0.016 eV in r²SCAN+rVV10 (1.4% of their mean size), by 0.009 eV or less in HSE06-D3(BJ) and RPBE (under 1%), and by 0.031 eV in rev-vdW-DF2 (3%). In the 38 quickest of 64 cases that were repeated whole, r²SCAN+rVV10's values differed by a median 0.013 eV (1%). But three of those searches ended with another path or site, and had values up to fourfold, or 1.5 eV, apart.", "In 97 random steps of this kind, searched with one potential, a second search with twice the tries found a path more than 0.1 eV lower, or one with no barrier, in 16, where barriers averaged 0.9 eV. Three slower ones hadn't ended, and neither search can find a mechanism that wasn't among its routes.", "In our DFT code, a finer k-mesh moved barriers and reaction energies by under 0.01 eV on average (under 1%), and by 0.17 eV at most.", "Energies are electronic ones, extrapolated to no smearing, with no zero-point, thermal or entropy terms and no spin–orbit coupling. They hold for this slab and coverage, and the slab's size wasn't varied for this case."], "reacting_bonds": {"site_and_mechanism": "with the molecule's B brought to an O atom bonded to two Hf, and its Cl to a Hf atom bonded to six O", "bonds_to_form": ["B109–O107", "Cl110–Hf93"], "bonds_to_break": ["B109–Cl110"]}, "outcome": "One saddle was found on the path.", "values": [{"quantity": "barrier"}, {"quantity": "saddle's energy from the gas", "definition": "The energy of the saddle less that of the reactants apart. It's negative where the saddle lies below the gas's level.", "eV": {"r²SCAN+rVV10": -2.78, "HSE06-D3(BJ)": -2.88, "rev-vdW-DF2": -2.47, "RPBE": -1.26}, "agreement": "The slab's 3 methods with dispersion agree on the sign, and span 0.41 eV, or 15% of r²SCAN+rVV10's value. RPBE, without dispersion, has the same sign as r²SCAN+rVV10.", "zero_point_term_to_add_eV": {"r²SCAN+rVV10": 0.03}}, {"quantity": "reverse barrier"}, {"quantity": "adsorption energy", "definition": "The energy of the adsorbed complex less that of the reactants apart. It's negative where the gas binds, before it reacts. Places near the reacting sites were searched, and DFT also began from the lowest pose of a separate search over the whole face.", "eV": {"r²SCAN+rVV10": -2.96, "HSE06-D3(BJ)": -3.1, "rev-vdW-DF2": -2.63, "RPBE": -1.36}, "agreement": "The slab's 3 methods with dispersion agree on the sign, and span 0.47 eV, or 16% of r²SCAN+rVV10's value. RPBE, without dispersion, has the same sign as r²SCAN+rVV10.", "zero_point_term_to_add_eV": {"r²SCAN+rVV10": 0.04}}, {"quantity": "reaction energy", "definition": "The energy of the path's end less that of the reactants apart. It's negative where the step releases energy. The product is the minimum in which this path ends, and may not be the lowest.", "eV": {"r²SCAN+rVV10": -2.88, "HSE06-D3(BJ)": -2.98, "rev-vdW-DF2": -2.54, "RPBE": -1.45}, "agreement": "The slab's 3 methods with dispersion agree on the sign, and span 0.44 eV, or 15% of r²SCAN+rVV10's value. RPBE, without dispersion, has the same sign as r²SCAN+rVV10.", "zero_point_term_to_add_eV": {"r²SCAN+rVV10": 0.04}}, {"quantity": "reaction energy to the lowest product found", "definition": "The same equation's energy, to the lowest product of a separate search over sites and conformers, which a learned potential proposed and DFT relaxed. No path to that product was calculated. This case's series take this value. Its route or site, before it relaxed: with the molecule's B brought to an O atom bonded to two Hf, and its Cl to a Hf atom bonded to six O, across the bond between those. It's the lower of the two in r²SCAN+rVV10, but in RPBE the product of the plain reaction energy lies lower.", "eV": {"r²SCAN+rVV10": -2.95, "HSE06-D3(BJ)": -3.02, "rev-vdW-DF2": -2.59, "RPBE": -1.3}, "agreement": "The slab's 3 methods with dispersion agree on the sign, and span 0.43 eV, or 15% of r²SCAN+rVV10's value. RPBE, without dispersion, has the same sign as r²SCAN+rVV10."}], "notes": ["HSE06-D3(BJ)'s exact exchange is on VASP's coarser grid (PRECFOCK = Fast). "], "states": {"about": "All of these are r²SCAN+rVV10's, unless a key names another method. An atom's number is its place in the cell, and a bonded neighbour is any atom within about 1.3 times the sum of the covalent radii, which at a saddle can be a mere contact. Energies count from the surface before the step, with any arriving gas far away. An imaginary wavenumber is from DFT's curvature along a direction that the optimiser's model gave, so its size is roughly a lower limit. Stiff vibrations are the harmonic ones above 1300 cm⁻¹, of the atoms around the reacting bonds alone. A slab's gap and edges are those of the whole thin slab at its k-points, surface states and underside included, so they aren't the material's own. Where a molecule has no bound empty level, its LUMO is a state of its box. The dipole is the whole cell's, and is positive where its positive end is on top. Bader's charges are from VASP's smooth valence density, in basins that critic2 found, and in tests lay up to 0.23 e from those of our DFT code (about 6% of Si's, and 10% of H's). ", "in_order": [{"state": "the surface before the step", "is": "a minimum", "bonded_neighbours_Å": {"O107": "Hf97 1.97, Hf83 1.97"}, "bader_charges_e": {"Hf93": 2.63, "O107": -1.21}, "gap_eV": {"r²SCAN+rVV10": 4.52, "HSE06-D3(BJ)": 5.62}, "band_edges_from_the_vacuum_eV": {"r²SCAN+rVV10": {"highest_filled": -6.86, "lowest_empty": -2.34}, "HSE06-D3(BJ)": {"highest_filled": -7.55, "lowest_empty": -1.94}}, "dipole_e_Å": -0.01}, {"state": "the arriving gas", "is": "a molecule of BCl₃", "lengths_Å": {"B109–Cl110": 1.74}, "bonded_neighbours_Å": {"B109": "Cl110 1.74, Cl111 1.74, Cl112 1.74", "Cl110": "B109 1.74"}, "bader_charges_e": {"B109": 2.09, "Cl110": -0.69}, "homo_lumo_gap_eV": {"r²SCAN+rVV10": 5.67, "HSE06-D3(BJ)": 6.54}}, {"state": "the adsorbed complex", "is": "a minimum off the path, the lowest that was found with the gas whole, which may lie at another site", "energy_eV": -2.96, "lengths_Å": {"B109–Cl110": 2.03, "B109–O108": 1.37, "Cl112–Hf98": 2.68}, "bonded_neighbours_Å": {"Hf98": "O95 2.05, O74 2.06, O77 2.12, O108 2.19, O104 2.19, O101 2.24, Cl112 2.68", "O108": "B109 1.37, Hf84 2.10, Hf98 2.19", "B109": "O108 1.37, Cl111 1.79, Cl112 1.95, Cl110 2.03", "Cl110": "B109 2.03, Hf90 2.70", "Cl112": "B109 1.95, Hf98 2.68"}, "bader_charges_e": {"Hf98": 2.65, "O108": -1.5, "B109": 2.12, "Cl110": -0.67, "Cl112": -0.67, "sum over the atoms from the gas": 0.07}, "gap_eV": {"r²SCAN+rVV10": 4.54, "HSE06-D3(BJ)": 5.65}, "dipole_e_Å": -0.45, "other_bonds_since_the_reactants": "Hf90–Cl110, Hf98–Cl112 and O108–B109 formed"}, {"state": "the path's start", "is": "a minimum", "energy_eV": -2.85, "lengths_Å": {"B109–O107": 1.38, "Cl110–Hf93": 2.74, "B109–Cl110": 2.01}, "other_bonds_since_the_reactants": "Hf97–Cl112 formed"}, {"state": "the saddle", "is": "a saddle", "energy_eV": -2.78, "lengths_Å": {"B109–O107": 1.35, "Cl110–Hf93": 2.56, "B109–Cl110": 2.43}, "angles_deg": {"Cl110–B109–O107": 105, "B109–Cl110–Hf93": 106}, "bonded_neighbours_Å": {"O107": "B109 1.35, Hf83 2.13, Hf97 2.23", "B109": "O107 1.35, Cl111 1.76, Cl112 1.88", "Cl110": "Hf93 2.56"}, "bader_charges_e": {"Hf93": 2.65, "O107": -1.5, "B109": 2.13, "Cl110": -0.65, "sum over the atoms from the gas": 0.08}, "gap_eV": {"r²SCAN+rVV10": 4.54, "HSE06-D3(BJ)": 5.65}, "dipole_e_Å": -0.44, "other_bonds_since_the_reactants": "Hf97–Cl112 formed"}, {"state": "the path's end", "is": "a minimum", "energy_eV": -2.88, "lengths_Å": {"B109–O107": 1.32, "Cl110–Hf93": 2.44, "B109–Cl110": 3.2}, "stiff_vibrations_per_cm": [1389], "bonded_neighbours_Å": {"O107": "B109 1.32, Hf83 2.17, Hf97 2.26", "B109": "O107 1.32, Cl111 1.74, Cl112 1.82", "Cl110": "Hf93 2.44"}, "bader_charges_e": {"Hf93": 2.65, "O107": -1.5, "B109": 2.18, "Cl110": -0.69, "sum over the atoms from the gas": 0.11}, "gap_eV": {"r²SCAN+rVV10": 4.33, "HSE06-D3(BJ)": 5.33}, "dipole_e_Å": -0.36, "other_bonds_since_the_reactants": "Hf97–Cl112 formed"}]}, "structures": {"about": "Positions in Å of the reacting groups and the atoms that hold them, with the vacuum along +z. The slab is periodic in its plane, so two bonded atoms may be printed a cell apart. The minima and saddles are r²SCAN+rVV10's."}, "run_times": ["search for the step's paths with the learned potential PET-MAD and D3(BJ) (112 atoms): 3,882 s on 16 vCPUs (AMD EPYC).", "first guesses at the step's saddles with the learned potential PET-MAD and D3(BJ) (112 atoms): 472 s on 16 vCPUs (Intel Xeon).", "searches for saddles and their ends with a learned potential, and not DFT, 3 runs (112 atoms): 7 to 214 s each on one shared H100.", "turning groups about their bonds, with no energies: 5 s on 4 vCPUs (AMD EPYC).", "relaxations with a learned potential, and not DFT, 2 runs (112 atoms): 23 to 65 s each on one shared H100.", "checks of the proposed structures with the learned potential PET-MAD and D3(BJ), 2 runs (112 atoms): 21 to 956 s each on 8 vCPUs (AMD EPYC, Intel Xeon).", "r²SCAN+rVV10 relaxation in VASP, with the learned potential PET-MAD choosing the steps, 9 runs (108 to 112 atoms): 377 to 1,546 s each on 32 vCPUs (AMD EPYC, Intel Xeon).", "r²SCAN+rVV10 single point in VASP, after a rough start in RPBE, 12 runs (108 to 112 atoms): 336 to 777 s each on 32 vCPUs (AMD EPYC, Intel Xeon).", "r²SCAN+rVV10 relaxation of a molecule in VASP, with the learned potential PET-MAD choosing the steps (4 atoms): 182 s on 8 vCPUs (AMD EPYC).", "r²SCAN+rVV10 single point of a molecule in VASP, after a rough start in RPBE (4 atoms): 108 s on 8 vCPUs (AMD EPYC).", "r²SCAN+rVV10 search for saddles and their ends in VASP, with the learned potential PET-MAD choosing the steps (112 atoms): 2,925 s on 32 vCPUs (AMD EPYC).", "search for the lowest product with the learned potential PET-MAD and D3(BJ) (112 atoms): 449 s on 16 vCPUs (AMD EPYC).", "rev-vdW-DF2 single point in VASP, after a rough start in RPBE, 5 runs (108 to 112 atoms): 344 to 407 s each on 16 vCPUs (AMD EPYC, Intel Xeon).", "RPBE single point in VASP, after a rough start in RPBE, 5 runs (108 to 112 atoms): 285 to 385 s each on 16 vCPUs (AMD EPYC, Intel Xeon).", "HSE06-D3(BJ) single point in VASP, after a rough start in RPBE, 5 runs (108 to 112 atoms): 935 to 3,559 s each on 32 vCPUs (AMD EPYC, Intel Xeon).", "rev-vdW-DF2 single point of a molecule in VASP, after a rough start in RPBE (4 atoms): 46 s on 8 vCPUs (Intel Xeon).", "RPBE single point of a molecule in VASP, after a rough start in RPBE (4 atoms): 14 s on 8 vCPUs (Intel Xeon).", "HSE06-D3(BJ) single point of a molecule in VASP, after a rough start in RPBE (4 atoms): 34 s on 8 vCPUs (AMD EPYC).", "r²SCAN+rVV10 force constants by finite differences in VASP, 4 runs (108 to 112 atoms): 6,818 to 9,634 s each on 32 vCPUs (AMD EPYC, Intel Xeon).", "r²SCAN+rVV10 force constants by finite differences in VASP (4 atoms): 737 s on 8 vCPUs (AMD EPYC)."]}